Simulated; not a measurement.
{"formula": "ZrB2", "space_group": "P6/mmm", "property": "relaxed structure and ground state", "method": {"name": "PBE+D3", "program": "dft", "in_general": "The crystal is relaxed with density functional theory in a plane-wave PAW code, using PBE+D3, with spin. That is PBE, a GGA functional, with the D3(BJ) correction for dispersion forces. DFT starts from a learned potential's guess (PET-MAD or PET-OMat) where that lies near the starting structure, and from the starting structure too where the guess goes far. A few collinear magnetic orders are tried wherever a moment survives, and the relaxation keeps the starting symmetry unless such an order lowers it. All this is at 0 K, for perfectly ordered crystals, without zero-point energy, spin–orbit coupling or a Hubbard U."}, "structure": {"cell": {"a": 3.145, "c": 3.509}, "sites": [["Zr", "1a", 0, 0, 0], ["B", "2d", "1/3", "2/3", 0.5]], "relaxed_in": "PBE+D3", "starting_structure": "a measured one from the Crystallography Open Database", "before_relaxation": {"space_group": "P6/mmm", "cell": {"a": 3.165, "c": 3.52}, "sites": [["Zr", "1a", 0, 0, 0], ["B", "2d", "1/3", "2/3", 0.5]]}}, "values": {"volume_Å3_per_atom": 10.02, "density_g_per_cm3": 6.23, "formation_energy_eV_per_atom": -1.095, "band_gap_eV": 0.0, "magnetic_order": "none"}, "measured": ["Measured at an unlisted temperature: a = 3.165 Å and c = 3.520 Å (Inorganic Materials (USSR) 8, 669, 1972; COD 1510856). The relaxed volume is 1.6% smaller."], "notes_on_the_results": {"notes": ["Relaxed ZrB₂: space group P6/mmm, 3 atoms in the primitive cell, 10.02 Å³ per atom, 6.23 g/cm³", "Neighbours: Zr has 12 B at 2.52 Å and 8 Zr (6 at 3.14 and 2 at 3.51 Å). B has 3 B at 1.82 Å and 6 Zr at 2.52 Å.", "Formation energy: −1.095 eV per atom, from hcp Zr (space group P6_3/mmc) and α-rhombohedral B (space group R-3m).", "Magnetism: no moments. No lower state came from starting with parallel spins.", "Band gap (PBE+D3): none, so it is a metal. Its electrons could fill whole bands, but these overlap the next by at least 1.11 eV. The density of states at the Fermi level, averaged over about 0.1 eV, is 0.09 per eV per atom."]}, "run_times": {"this_calculation": ["PBE+D3 single point, 4 runs (3 atoms): from 1 s (7×7×7 k-mesh, spin-polarised) to 2 s (1,210 k-points, spin-polarised, light settings) on 4 vCPUs (AMD EPYC), summing to 5 s.", "PBE+D3 relaxation, 2 runs (3 atoms, 6 steps): 4 s (1,584 k-points) and 12 s (8,379 k-points) on 4 vCPUs (AMD EPYC).", "PBE+D3 single point with band energies (3 atoms, 1,617 k-points, bands at 500 k-points): 3 s on 4 vCPUs (AMD EPYC).", "s-dftd3, D3 dispersion energies at several volumes (3 atoms): 1 s on 4 vCPUs (AMD EPYC).", "Together these used 1.7 vCPU-minutes."]}}